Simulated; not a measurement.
{"formula": "NiIr2Zn", "space_group": "C2/m", "property": "band gap", "method": {"name": "HSE06, without phonons or spin–orbit coupling", "program": "dft", "known_error": "In our tests HSE06 closed several narrow gaps, of up to 0.3 eV, and an optical one of 0.75 eV. A zero can also be false where the real crystal has a lower symmetry."}, "notes": ["The remaining notes are on the crystal's structure and ground state.", "r²SCAN can give a metal moments that are too large, or that the real one lacks, and can choose the wrong order."], "structure": {"cell": {"a": 8.559, "b": 2.704, "c": 4.665, "beta": 100.88}, "sites": [["Ni", "2a", 0, 0, 0], ["Ir", "4i", 0.2521, 0, 0.7553], ["Zn", "2d", 0, 0.5, 0.5]], "relaxed_in": "r²SCAN", "starting_structure": "a calculated one from the Alexandria database"}, "values": {"band_gap_eV": 0.0}, "ground_state": {"method": "r²SCAN", "program": "dft", "energy_above_hull_meV_per_atom": 37, "band_gap_eV": 0.0, "band_gap_with_spin_orbit_eV": 0.0, "magnetic_order": "ferromagnetic"}, "notes_on_the_results": {"notes": ["Neither spin has a gap at the Fermi level in HSE06."]}, "run_times": {"this_property": ["HSE06 single point with band energies (4 atoms, 288 k-points, bands at 10 k-points, spin-polarised): 27 s on 16 vCPUs (AMD EPYC).", "HSE06 single point (4 atoms, 288 k-points, spin-polarised): 19 s on 16 vCPUs (AMD EPYC).", "Together these used 12 vCPU-minutes."]}}